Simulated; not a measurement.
{"formula": "CrMn2Ni9", "space_group": "P4/mmm", "property": "magnetocrystalline anisotropy and orbital moments", "method": {"name": "r²SCAN with spin–orbit coupling, in the projected form, by second variation, summed by tetrahedra", "program": "dft", "known_error": "On 20 ferromagnetic metals in our tests, given their measured structures and orders, it had the measured easy direction for 16 and the anisotropy constant within a factor of two for 10, but another order can reverse its sign. r²SCAN has no unique form for spins that can tilt. On 60 random magnets with small cells, in the DFT code but with smearing, older PAW data and coarser k-meshes, the spin–orbit part in its multicollinear form, which we trust less, differed from the projected form's by a median of 21%, and had the other sign for 6. In the projected form, second variation came within 10% of self-consistent runs for 56 of the 58 of those that had both."}, "notes": ["The anisotropy is for 0 K, and includes the dipolar energy. We haven't tested the orbital moments against measurements.", "An element's sites are numbered as they come in the structure.", "The remaining notes are on the crystal's structure and ground state.", "r²SCAN puts the magnetic metals Cr, Fe and Co too low in energy beside many of their compounds, so one that has been made can seem unstable, most of all where that element is among its competing phases.", "r²SCAN can give a metal moments that are too large, or that the real one lacks, and can choose the wrong order."], "caution": "Some of these results are doubtful; see the notes after them.", "structure": {"cell": {"a": 3.537, "c": 10.642}, "sites": [["Cr", "1a", 0, 0, 0], ["Mn", "2g", 0, 0, 0.3333], ["Ni", "1c", 0.5, 0.5, 0], ["Ni", "2e", 0, 0.5, 0.5], ["Ni", "2h", 0.5, 0.5, 0.3325], ["Ni", "4i", 0, 0.5, 0.1646]], "relaxed_in": "r²SCAN", "starting_structure": "a calculated one from the Alexandria database"}, "values": {"anisotropy_constant_MJ_per_m3": 0.022, "anisotropy_energy_meV_per_magnetic_atom": 0.0017, "easy_axis": "c", "direction_is_clear_of_the_k_point_error": false, "spin_magnetisation_T": 1.28, "orbital_moments_μB": {"spins along c": {"Cr": 0.009, "Mn": 0.013, "Ni1": 0.012, "Ni2": 0.037, "Ni3": 0.034, "Ni4": 0.025}, "spins along a": {"Cr": 0.009, "Mn": 0.013, "Ni1": 0.019, "Ni2": 0.036, "Ni3": 0.037, "Ni4": 0.022}}}, "ground_state": {"method": "r²SCAN", "program": "dft", "energy_above_hull_meV_per_atom": 10, "magnetic_order": "ferromagnetic"}, "notes_on_the_results": {"notes": ["Spin–orbit coupling is added to the collinear state by second variation. In r²SCAN the spin moments within atomic spheres are Cr 2.29, Mn 3.57, Ni1 0.49, Ni2 0.75, Ni3 0.74, Ni4 0.55 μB. The magnetic atoms are taken to be those of Cr, Mn, Ni2, Ni3 and Ni4.", "The easy axis comes out as c. Spins at right angles to it, along a, cost 0.0017 meV per magnetic atom more, so K = 0.0221 MJ/m³, to within about 0.0216 from the k-points and how they are summed. K is too near its error, so which direction is easier isn't settled.", "In meV per magnetic atom, the energy along a less that along c is made of +0.0051 from spin–orbit coupling in second variation with smearing, −0.0013 from removing the smearing and −0.0021 from the dipolar fields between the atoms (without a sample's shape). Half the change in each element's spin–orbit energy is Cr +0.0004, Mn +0.0008, Ni +0.0038. That splits what two elements cause together equally between them, and would add up to the first part if second order were exact.", "Orbital moments are means over a site's atoms, projected on orthogonalised (Löwdin) atomic orbitals, in second variation, and positive where parallel to the atom's spin.", "The anisotropy field 2|K|/M would be 0.043 T and the hardness 0.13, but no field, magnetic hardness or energy product is given as a value, since K's sign isn't settled.", "The dipolar part is summed over the spin density of the run without spin–orbit coupling. It leaves out each atom's field on itself, taking an atom to be all the points that lie nearest to it.", "In its projected form, r²SCAN sees the spin density only along the direction that is being tested, so a tilt of the spins away from that direction has no exchange field.", "The finest k-mesh has 2,304 points. The directions' energies are summed on it by tetrahedra, which have no smearing but converge more slowly with the k-mesh. The density, the spin and orbital moments and the elements' shares have a Gaussian smearing of 0.1 eV. The PAW data and the cutoff, of 528 eV, are the defaults of the DFT code."]}, "run_times": {"this_property": ["r²SCAN single point (12 atoms, 288 k-points, spin-polarised): 82 s on 4 vCPUs (Intel Xeon).", "NumPy and SciPy, dipolar sum over the spin density: 14 s on 4 vCPUs (Intel Xeon).", "r²SCAN single point with force-theorem magnetic anisotropy, continued from the converged state (12 atoms, 288 k-points, 2,304-point k-mesh for the non-self-consistent bands, spin-polarised): 11 min on 4 vCPUs (Intel Xeon).", "Together these used 52 vCPU-minutes."]}}